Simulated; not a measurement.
{"film": "amorphous InGaZnO₄ (cooled at 3 K/ps)", "defect": "one added H", "method": "Plane-wave PAW DFT in VASP 6.6.1, with the potentials In_d, Ga_d_GW, Zn, O and H, at 450 eV, in a periodic amorphous cell of about 72 metal atoms, made self-consistent at the one k-point (¼, ¼, ¼). Each run begins with a rough one in PBEsol, which in a charged cell gives a BRMIX warning, as it starts from neutral atoms. Every run is a single point at a structure that r²SCAN relaxed in our DFT code, in a cell that a learned potential had quenched. A defect's structure is a minimum from a search about one site. It needn't be the lowest there, nor its charge the stable one. The cell has one defect for about 100 O, and a uniform background cancels any charge. Its O are matched to the perfect film's by the least movement, which also names any vacant site, and a distance from the defect is from the nearest of that site and its H. r²SCAN and LAK are meta-GGAs, and HSE06 is a screened hybrid. A shift is a core electron's binding energy, as XPS sees it, less its element's mean in the perfect cell. An initial-state shift has no hole, and is that of the depth of r²SCAN's 1s level, for the metals too. A shift with the hole comes from the cost in total energy of taking an electron from one atom's O 1s, In 3d, Ga 2p or Zn 2p shell and out of the cell, while the valence electrons relax, without spin, and the atoms and the other core electrons are held. That cost less the 1s level's depth is set against its mean over eight O, or two atoms of that metal, drawn at random from the perfect cell, and the difference is added to the initial-state shift. A defect's cell is aligned with the perfect one on the levels of the half of the atoms that lie furthest from the defect. The atoms described are any hydroxyl's O, the nearest metal to any H on metal and, where electrons are trapped, the nearby metal or pair of metals whose spheres gain most s electrons in r²SCAN. Beside an H, those must also match the metals that hold the electrons in our DFT code. If that leaves no O or no metal, the most changed one is added, which is that within 4 Å whose 1s level the defect moves most, up or down. In, Ga and Zn count as bonded to O within 2.65, 2.35 and 2.5 Å, and to H within 2.45, 2.2 and 2.25, and H to O within 1.3.", "film's_making": "The film is modelled by 8 cubic, periodic and stoichiometric cells of 168 atoms, with no surface and no hydrogen of their own. A learned potential cooled each from a melt, at 3 K/ps from 1,900 to 700 K, at no pressure. r²SCAN relaxed the cells to zero pressure, though a cube keeps a shear stress of about 1 GPa, and aged them: it put a vacancy (neutral, and +2) or a proton at each O, or a hydride beside each metal atom, relaxed, undid that and relaxed again, and kept any form that was over 0.04 eV lower with no O–O or metal–metal bond. A wider search can still find lower ones. A sputtered or ALD film isn't made so, and its structure may differ.", "known_errors": "An initial-state shift can have the wrong sign beside a defect: in our first 450 or so defects, r²SCAN's hole added 0.4 to 1.0 eV at a hydroxyl, and took 0.3 to 1.0 eV from a metal with trapped electrons, 0.2 ± 0.1 from a hydride's metal and 0.1 ± 0.2 from an O beside a vacancy. Beside a charged defect that was alone, with no free carriers, the shifts would be roughly 0.2 eV higher for each positive charge and lower for each negative one, which can be 100% of them, and that isn't added. The few drawn atoms leave the zero of the shifts with a hole unsure by about 0.04 eV, or 8% of a shift of 0.5 eV. In five defects' cells, a cutoff of 600 eV or four k-points moved r²SCAN's shifts by at most 0.01 eV, or 2% of their mean size. Between gases, such shifts were within about 5% of those of PySCF with all electrons, though each metal had only two or three gases. No larger cell was tried, and no second code has repeated a film.", "lab_check": "Against hydroxyls' measured O 1s shifts in eight crystalline hydroxides and oxyhydroxides, r²SCAN's were 14% (0.16 eV) off on average, mostly too small, which passes our bar of 25%. LAK's and HSE06's were 12% off. In amorphous InGaZnO₄, ZnGa₂O₄ and ZnAl₂O₄, seven separations of O 1s from a metal's line, less the same in that metal's own oxide, were 92% (0.23 eV) off in r²SCAN, which misses that bar, though the sources themselves scatter by 0.1 to 0.3 eV. The shifts of metal–metal bonds in GaSe and InSe had the right sign and were 33% too small, but are too few for a test. No shift at a vacancy or a hydride was checked.", "series": "XPS shifts: added H atoms in amorphous InGaZnO₄ (cooled at 3 K/ps)", "cell": {"name": "cell 7, site 81", "atoms_with_no_defect": "In24 Ga24 Zn24 O96", "side_Å": 12.9, "film's_density_g/cm³": 5.88}, "charge": "+1", "hydrogen_is": "a hydroxyl", "atoms_within_4_Å_of_the_defect_or_described_below,_by_their_numbers_in_this_cell,_xyz_in_Å": "H 168: 0.00 0.00 0.00; O 135: 0.69 -0.26 0.69; O 81: -1.37 0.48 -0.81; Ga 27: 1.68 1.19 1.22; In 21: -0.29 -1.51 2.09; Zn 59: -0.70 2.35 -1.01; O 117: 0.77 2.51 0.37; Zn 69: -2.54 0.61 0.71; Ga 29: -1.92 -0.70 -2.09; O 161: -2.23 -1.08 1.66; O 165: -1.00 -2.29 -1.77; O 115: 0.92 -3.13 1.54; O 157: 0.20 2.53 -2.70; O 158: 3.54 1.05 0.92; O 84: 1.28 -1.14 3.46; O 106: -2.58 2.18 1.91; O 124: 2.43 -2.70 -1.51; O 140: -1.39 0.08 -3.70; O 164: 2.13 1.55 2.97", "atoms": [{"line": "O 1s of atom 135", "is": "a hydroxyl's O", "neighbours_(and_how_many_O_each_metal_has)": "Ga at 1.84 Å (4 O), In at 2.12 Å (5 O); H at 1.004 Å", "from_the_defect_Å": 1.0, "in_the_perfect_film": "Ga at 1.77 Å (4 O), In at 2.01 Å (5 O)", "moved_from_there_Å": 0.97, "initial-state_shift_in_r²SCAN_eV": 0.68, "of_which_the_change_from_the_perfect_film_eV": 1.28, "shift_with_the_hole_eV": {"r²SCAN": 1.38, "LAK": 1.48, "HSE06": 1.41}}, {"line": "Ga 2p of atom 29", "is": "the most changed metal within 4 Å", "neighbours": "O at 1.83, 1.86, 1.87 and 1.90 Å; nearest metal Zn at 3.16 Å", "from_the_defect_Å": 2.92, "in_the_perfect_film": "O at 1.85, 1.86, 1.87 and 1.95 Å; nearest metal In at 3.17 Å", "moved_from_there_Å": 0.05, "initial-state_shift_in_r²SCAN_eV": 0.08, "of_which_the_change_from_the_perfect_film_eV": -0.57, "shift_with_the_hole_eV": {"r²SCAN": 0.09, "LAK": 0.08, "HSE06": 0.1}}], "other_atoms_within_4_Å": {"columns": "the atom (and its neighbours), its distance from the defect in Å, its initial-state shift in r²SCAN, and the change in that from the perfect film, in eV", "rows": ["O 81 (GaZn2, was InGaZn2) 1.67 -0.17 -0.44", "Ga 27 (4 O) 2.40 0.24 0.47", "In 21 (5 O) 2.60 0.27 0.12", "Zn 59 (4 O) 2.65 -0.42 -0.11", "O 117 (Ga2Zn) 2.65 0.04 -0.09", "Zn 69 (4 O) 2.71 -0.24 -0.19", "O 161 (InZn2) 2.98 -0.02 0.25", "O 165 (In2Ga, was In3Ga) 3.06 -0.03 -0.88", "O 115 (In2Zn2) 3.61 -0.03 0.05", "O 157 (Ga2Zn) 3.70 0.11 -0.12", "O 158 (Ga3) 3.80 0.71 0.08", "O 84 (InGaZn, was GaZn2) 3.86 -0.04 0.69", "O 106 (GaZn3) 3.88 -0.01 -0.02", "O 124 (In2Ga) 3.93 -0.38 -0.17", "O 140 (InGa2) 3.95 0.34 -0.25", "O 164 (InGa3) 3.97 -0.12 0.12"]}, "initial-state_shifts_in_r²SCAN_of_the_cell's_95_O_other_than_a_hydroxyl's": {"mean_change_from_the_perfect_film_of_the_12_within_4_Å_eV": -0.07, "greatest_eV": {"here": 0.76, "at_the_same_sites_in_the_perfect_film": 0.86}, "number_over_+0.8_eV": {"here": 0, "at_the_same_sites_in_the_perfect_film": 2}}, "rough_addition_to_the_shifts_beside_the_defect_if_it_were_alone,_with_no_background_or_free_carriers,_as_a_point_charge_in_the_film's_calculated_static_permittivity_eV": 0.2, "mean_seconds_for_one_hole_on_16_vCPUs,_with_the_last_two_starting_from_r²SCAN's_orbitals": {"the start in PBEsol": 268, "r²SCAN": 469, "LAK": 560, "HSE06": 2860}, "run_times": ["r²SCAN ground state, with core levels and field gradients, in VASP, 2 runs (168 to 169 atoms): 1,044 to 1,061 s each on 16 vCPUs (AMD EPYC, Intel Xeon).", "single points with a core hole in r²SCAN, then LAK, then HSE06, in VASP, 2 runs (169 atoms): 4,131 to 4,187 s each on 16 vCPUs (Intel Xeon).", "LAK ground state, with core levels and field gradients, in VASP (169 atoms): 875 s on 16 vCPUs (Intel Xeon).", "HSE06 ground state, with core levels and field gradients, in VASP (169 atoms): 3,019 s on 16 vCPUs (Intel Xeon)."]}